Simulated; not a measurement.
{"formula": "Tb3FeB7", "space_group": "Cmcm", "property": "magnetic moments under pressure", "method": {"name": "r²SCAN, from cells of slightly less and more volume with the shape and atoms relaxed, at 0 K", "program": "our DFT code", "known_error": "In our tests of r²SCAN on three strongly magnetic metals, the net moment's fall with pressure was within 12% of the measured one in two of them, but three times too small in YFe₂, and in 29 crystals whose d ln m/d ln V was 1 or more, another meta-GGA found no magnetic order in half, and typically differed by a factor of two in the rest; none of those tests used our PAW files with 4f in the core."}, "notes": ["The remaining notes are on the crystal's structure and ground state.", "Tb is calculated as trivalent, with its 4f electrons held in the core, so their moment and levels are left out. Its PAW file is pslibrary's, regenerated with an added f projector that was set by agreement with VASP.", "r²SCAN puts the magnetic metals Cr, Fe and Co too low in energy beside many of their compounds, so one that has been made can seem unstable, most of all where that element is among its competing phases."], "caution": "The crystal's structure or ground state is in some doubt; see the notes after the results.", "structure": {"cell": {"a": 3.422, "b": 15.77, "c": 9.339}, "sites": [["Tb", "4c", 0, 0.2432, 0.25], ["Tb", "8f", 0, 0.1044, 0.5605], ["Fe", "4c", 0, 0.055, 0.25], ["B", "4c", 0, 0.4613, 0.25], ["B", "8f", 0, 0.2728, 0.5322], ["B", "8f", 0, 0.37, 0.6537], ["B", "8f", 0, 0.4774, 0.6005]], "relaxed_in": "r²SCAN", "starting_structure": "a calculated one from the Materials Project"}, "values": {"log_moment_slope_with_log_volume": 3.93, "hydrostatic_bulk_modulus_GPa": 169}, "ground_state": {"method": "r²SCAN", "program": "our DFT code", "energy_above_hull_meV_per_atom": 12, "magnetic_order_without_4f_moments": "ferromagnetic"}, "notes_on_the_results": {"notes": ["With 2% less and more volume (steps of 0.02 in ln V), and the shape and atoms relaxed, in the same magnetic order, the pressure changes by +3.51 and −3.23 GPa, which is a bulk modulus of 169 GPa. Each 1% of volume changes a by 0.33%, b by 0.35% and c by 0.32%.", "The integral of the spin density's size, which is 0.08 μB per atom, changes by −7.25% when squeezed and by +8.47% when stretched, so d ln m/d ln V is 3.93. The net moment changes by −0.020 and +0.021 μB per formula unit.", "The remaining notes are on the crystal's structure and ground state.", "DFT often gives a metal weak moments, outside its 4f shells, that the real one lacks, so this one's may not be real. In the real crystal, ordered 4f spins can induce such weak moments, and set their order."]}, "run_times": {"this_property": ["Our DFT code, r²SCAN relaxation in a fixed cell, 8 runs (22 atoms, 432 k-points, spin-polarised): from 44 s (2 steps) to 98 s (5 steps) on 16 vCPUs (AMD EPYC), summing to 10 min."]}}